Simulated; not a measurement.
{"formula": "Y2Pt3AgSn4", "space_group": "P-4m2", "property": "relaxed structure and formation energy", "method": {"name": "r²SCAN", "program": "our DFT code", "known_error": "On alloys and other crystals with few anions or none in our tests, it missed measured formation enthalpies by 0.05 eV per atom and volumes by 1.5% on average. Its competing phases and elements may have used any of our builds. Put on one zero, their energies agreed within 0.13 meV per atom in nine of ten, but about one magnetic run in fifty ended in another state."}, "notes": ["The values with spin–orbit coupling rest on a further run, with no atom moved. All the others leave it out. In our tests on six compounds, our DFT code and VASP differed by 0.01 eV per atom on average in the coupling's effect on the formation energy.", "The hull is built from a list of measured and predicted phases of these elements, in the same method. Most of those were relaxed by a learned potential and then loosely by DFT, which in a few left the potential's cell as it was.", "In our tests the cohesive energies of 22 transition metals missed by 0.4 eV per atom on average, and a compound carries its elements' errors in proportion.", "The states at the Fermi level are averaged over about 0.1 eV.", "A label such as Pt1 counts that element's sites, in the structure's order.", "The formation energy is relative to hcp Y (ferromagnetic in r²SCAN, unlike the real metal; the moments lower that metal by about 40 meV per Y atom), fcc Pt, fcc Ag and grey Sn.", "Our list of phases has no other structure of this formula, so none was compared.", "r²SCAN puts grey tin, the reference for Sn, about 0.1 eV per atom too far below white tin, the metal (against the real difference in Mehl et al., arXiv:2010.07168). So a metal's formation energy can be about 0.1 eV too high for each Sn atom, as our fit to measured intermetallics also finds, with a wide scatter. That changes its energy above the hull only where elemental Sn is a competing phase."], "structure": {"cell": {"a": 4.433, "c": 11.178}, "sites": [["Y", "2g", 0, 0.5, 0.241], ["Pt", "1a", 0, 0, 0], ["Pt", "2g", 0, 0.5, 0.633], ["Ag", "1b", 0.5, 0.5, 0], ["Sn", "1c", 0.5, 0.5, 0.5], ["Sn", "1d", 0, 0, 0.5], ["Sn", "2g", 0, 0.5, 0.8632]], "relaxed_in": "r²SCAN", "before_relaxation": {"source": "a guess, made by putting other elements into a known structure and scaling its cell", "space_group": "P-4m2", "cell": {"a": 4.574, "c": 10.579}, "sites": [["Y", "2g", 0, 0.5, 0.2501], ["Pt", "1a", 0, 0, 0], ["Pt", "2g", 0, 0.5, 0.62], ["Ag", "1b", 0.5, 0.5, 0], ["Sn", "1c", 0.5, 0.5, 0.5], ["Sn", "1d", 0, 0, 0.5], ["Sn", "2g", 0, 0.5, 0.8702]]}}, "values": {"formation_energy_eV_per_atom": -0.726, "energy_above_hull_meV_per_atom": 115, "cohesive_energy_eV_per_atom": 4.85, "band_gap_eV": 0.0, "states_at_fermi_level_per_eV_per_atom": 0.37, "unenhanced_sommerfeld_coefficient_mJ_per_K2_per_mol_of_atoms": 0.88, "density_g_per_cm3": 10.17, "volume_Å3_per_atom": 21.97, "magnetic_order": "none", "formation_energy_with_spin_orbit_eV_per_atom": -0.709, "band_gap_with_spin_orbit_eV": 0.0, "states_at_fermi_level_with_spin_orbit_per_eV_per_atom": 0.37, "dimensions_of_bonding": 3, "is_polar": false, "nearest_neighbours_Å": {"Pt–Sn": 2.57, "Ag–Sn": 2.69, "Y–Sn": 3.34}, "neighbours": {"Y": "8 Sn (4 at 3.34 and 4 at 3.65 Å), 6 Pt (4 at 3.44 and 2 at 3.49 Å) and 2 Ag at 3.49 Å [1 more Sn at 4.22 Å]", "Pt1": "4 Sn at 2.69 Å, 4 Ag at 3.13 Å and 4 Y at 3.49 Å", "Pt2": "5 Sn (1 at 2.57 and 4 at 2.67 Å) and 4 Y at 3.44 Å", "Ag": "4 Sn at 2.69 Å, 4 Pt at 3.13 Å and 4 Y at 3.49 Å", "Sn1 and Sn2": "4 Pt at 2.67 Å, 4 Sn at 3.13 Å and 4 Y at 3.65 Å [distorted cuboctahedron]", "Sn3": "3 Pt (1 at 2.57 and 2 at 2.69 Å), 2 Ag at 2.69 Å and 4 Y at 3.34 Å"}, "lowest_mixture_of_other_formulas": [{"formula": "YPtSn", "space_group": "P-62m", "share_of_atoms": 0.6, "formation_energy_eV_per_atom": -1.183, "structure_is_by_analogy": true}, {"formula": "PtSn2", "space_group": "Fm-3m", "share_of_atoms": 0.3, "formation_energy_eV_per_atom": -0.438, "structure_is_from": "the Materials Project"}, {"formula": "Ag", "share_of_atoms": 0.1}], "energy_above_that_mixture_meV_per_atom": 115}, "notes_on_the_results": {"notes": ["DFT reaches this structure both by itself and after a learned potential has taken the relaxation's first steps. No distortion of lower symmetry was looked for, except any that an order of spins or orbitals brings, so the crystal may be unstable against one.", "No lower state came from starting with parallel or opposed spins."]}, "run_times": {"relaxation_and_ground_state": ["The learned potential PET-MAD, first guess at the structure, which DFT may not use (10 atoms): 14 s on 4 vCPUs (AMD EPYC).", "Our DFT code, r²SCAN single point, 10 runs: from 13 s (10 atoms, 144 k-points, light settings) to 45 s (20 atoms, 72 k-points, spin-polarised, light settings) on 4 vCPUs (AMD EPYC), summing to 4.0 min.", "Our DFT code, r²SCAN single point, 2 runs (20 atoms, 72 k-points, spin-polarised, light settings): 22 to 31 s each on 16 vCPUs (AMD EPYC).", "Our DFT code, r²SCAN relaxation, 2 runs (10 atoms): 13 s (384 k-points, 5 steps) and 20 s (196 k-points, 8 steps) on 16 vCPUs (AMD EPYC).", "Our DFT code, r²SCAN relaxation (10 atoms, 72 k-points, 5 steps): 20 s on 4 vCPUs (AMD EPYC).", "Our DFT code, r²SCAN single point with band energies (10 atoms, 196 k-points, bands at 121 k-points): 12 s on 16 vCPUs (AMD EPYC).", "Our DFT code, r²SCAN single point with density of states (10 atoms, 147 k-points, 1,176-point k-mesh for the density of states): 13 s on 16 vCPUs (AMD EPYC).", "Our DFT code, r²SCAN+SOC single point with density of states (10 atoms, 147 k-points, 1,176-point k-mesh for the density of states): 50 s on 16 vCPUs (AMD EPYC).", "Together these used 61 vCPU-minutes."]}}